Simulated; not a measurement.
{"formula": "Mn2VO3(PO4)", "space_group": "Cm", "property": "a calculation that gave no result", "of": {"calculation": "the vibrations' shifts with pressure"}, "method": {"name": "the vibrations' shifts with pressure, for the crystal as relaxed in r²SCAN+U (U = 1.7 eV on Mn and 1 eV on V)", "program": "dft"}, "notes": ["The remaining notes are on the crystal's structure and ground state.", "In our tests on oxides of divalent Mn or Ni, the gap in r²SCAN with a U was mostly too narrow, by up to 1.8 eV.", "r²SCAN+U can choose the wrong magnetic order, or give one to a crystal that really has none."], "caution": "Some of these results are doubtful; see the notes after them.", "structure": {"cell": {"a": 6.581, "b": 8.641, "c": 4.781, "beta": 102.82}, "sites": [["Mn", "4b", 0, 0.1919, 0], ["V", "2a", 0.2712, 0, 0.5934], ["P", "2a", 0.7306, 0, 0.4071], ["O", "2a", 0.1245, 0, 0.2522], ["O", "2a", 0.5298, 0, 0.5276], ["O", "2a", 0.9106, 0, 0.6767], ["O", "4b", 0.2325, 0.3537, 0.2259], ["O", "4b", 0.2649, 0.1647, 0.7868]], "relaxed_in": "r²SCAN+U (U = 1.7 eV on Mn and 1 eV on V)", "starting_structure": "a calculated one from the Materials Project"}, "ground_state": {"method": "r²SCAN+U", "program": "dft", "energy_above_hull_meV_per_atom": 0, "magnetic_order": "ferromagnetic"}, "notes_on_the_results": {"notes": ["No shifts with pressure are given, since the cell's shape doesn't follow smoothly."]}, "run_times": {"this_calculation": ["r²SCAN+U relaxation in a fixed cell, 9 runs (11 atoms, 288 k-points, spin-polarised): from 30 s (2 steps) to 54 s (7 steps) on 16 vCPUs (AMD EPYC), summing to 6.9 min."]}}